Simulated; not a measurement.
{"formula": "BiPS4", "space_group": "Ibca", "property": "point defect", "of": {"defect": "N on S's site", "site": ["S", "16f", 0.0707, 0.0046, 0.6646]}, "method": {"name": "HSE06 supercell at one k-point, with the atoms held where r²SCAN+rVV10 left them after a search in PBEsol, and corrected for its size", "program": "VASP 6.6.1, with our DFT code for the band gap and the permittivities, and pydefect 0.10.1 for the correction", "known_error": "Only two deep acceptors' levels were checked, which were 0.06 and 0.13 eV deeper than measured."}, "notes": ["The remaining notes are on the crystal's structure and ground state.", "Without spin–orbit coupling, the gap in r²SCAN+rVV10 of a compound of Pb, Bi or Po can be far wider than the real one, as it is in PbTe and Bi₂Te₃.", "With spin–orbit coupling a gap in r²SCAN+rVV10 is usually too narrow, so it needn't be nearer the real one than the gap without."], "caution": "Some of these results are doubtful; see the notes after them.", "structure": {"cell": {"a": 11.058, "b": 10.6, "c": 19.535}, "sites": [["Bi", "8e", 0, 0.25, 0.1059], ["Bi", "8e", 0, 0.25, 0.3624], ["P", "8c", 0.0366, 0, 0.25], ["P", "8d", 0.25, 0.2814, 0], ["S", "16f", 0.0707, 0.0046, 0.6646], ["S", "16f", 0.0958, 0.1108, 0.4964], ["S", "16f", 0.1409, 0.1584, 0.2578], ["S", "16f", 0.2404, 0.1738, 0.0864]], "relaxed_in": "r²SCAN+rVV10", "starting_structure": "a measured one from the Crystallography Open Database"}, "values": {"host_band_gap_eV": 2.29, "stable_charges": [3, -1], "transition_levels": [{"charges": "+3/-1", "above_valence_band_eV": 0.84, "below_conduction_band_eV": 1.44}]}, "ground_state": {"method": "r²SCAN+rVV10", "program": "our DFT code", "energy_above_hull_meV_per_atom": 0, "magnetic_order": "none"}, "notes_on_the_results": {"notes": ["Charges from +3 to −1 were calculated, in a supercell of 48 atoms whose images lie 10.6 Å apart. There, at one mean-value k-point, away from Γ, VASP relaxed 19 defect structures with PBEsol, and then, with r²SCAN+rVV10, the best at each charge that the defect held. A relaxation stops, often at its first step in the second functional, once it is predicted to gain under 4 meV more in the first or 8 meV in the second, and that gain is counted. One that runs out of steps may have up to 50 meV left. The size correction (after Kumagai and Oba) uses a static permittivity taken as 25 to 96 by axis. In our DFT code's perturbation theory with r²SCAN a polar vibration is too near zero in frequency to fix the permittivity, and that vibration is taken as real and very soft. Of three sites it is on the one that is lowest at a charge of −1, by 0.06 and 0.18 eV in PBEsol. Its other charges were started only there, and on another site its levels may differ. Of the four sites that S has, only three were calculated.", "VASP then ran HSE06 on six of the defect's structures and on the perfect cell, with the atoms held. Those are the states that were stable in r²SCAN or might become so, and the hybrid hasn't tested any other charge. The valence-band top is the perfect cell's highest level, moved by r²SCAN's step from its k-point to the true top, and the gap of 2.3 eV is HSE06's by our DFT code. These values leave out spin–orbit coupling, which narrows the ground state's gap by 0.38 eV.", "As the Fermi level rises through the gap, the defect's charge goes from +3 to −1. (+3/−1) lies 0.84 eV above the valence-band top and 1.44 eV below the conduction-band bottom. It takes more than one electron at once (negative U), and there the charge +2 lies 0.60 eV higher, +1 lies 1.48 eV higher and 0 lies 0.51 eV higher.", "Counting from the valence-band top, the study from r²SCAN+rVV10's energies, in the same gap, has (+3/−1) at 0.74 eV.", "At a charge of −1, it has 1 P at 1.62 Å and 2 Bi at 2.29 to 2.35 Å, where S had 1 P at 2.05 Å and 1 Bi at 2.86 Å, and lies 0.6 Å off the site. At a charge of +3, it has 1 P at 1.65 Å, 1 S at 1.71 Å and 1 Bi at 2.58 Å, where S had 1 P at 2.05 Å and 1 Bi at 2.86 Å, and lies 2.2 Å off the site, and 2 S atoms have moved 1.0 to 1.1 Å off their sites, and two S have formed a bond of 2.16 Å.", "At a charge of +3 it has moved so far that it is really an interstitial beside a vacancy. Only the nearest neighbours are listed, so longer bonds may be left out.", "The remaining notes are on the crystal's structure and ground state.", "An estimate puts this formula's other structure higher. It rests on a stored DFT result in our DFT code's r²SCAN+D4, shifted by a fit to the scale of our DFT code's r²SCAN+rVV10. Only the shift depends on a structure that a learned potential relaxed.", "The ground state's band edges weren't searched for again with spin–orbit coupling, so its gap with that may be too wide."]}, "run_times": {"this_property": ["Our DFT code, r²SCAN single point (48 atoms, 12 k-points): 49 s on 4 vCPUs (AMD EPYC).", "Our DFT code, r²SCAN single point (48 atoms, 32 k-points): 18 s on 16 vCPUs (AMD EPYC).", "Our DFT code, r²SCAN single point with band energies, 4 runs (48 atoms): from 14 s (12 k-points, bands at 4 k-points) to 41 s (12 k-points, bands at 37 k-points) on 16 vCPUs (AMD EPYC), summing to 89 s.", "Our DFT code, HSE06 single point with band energies (48 atoms, 9 k-points, bands at 2 k-points): 4.8 min on 32 vCPUs (AMD EPYC).", "Our DFT code, r²SCAN DFPT Γ-point phonons, permittivity and Born charges with their ground state (48 atoms, 16 k-points, further k-points of its own for the field's response): 6.0 min on 16 vCPUs (AMD EPYC).", "Our DFT code, r²SCAN DFPT Γ-point phonons with their ground state (48 atoms, 72 k-points): 21 min on 16 vCPUs (AMD EPYC).", "pydefect, finite-size charge corrections, 34 runs: 2 to 3 s each on 4 vCPUs (AMD EPYC), summing to 73 s.", "Its runs, timed or not, include those on the perfect crystal, and the semilocal search for the defect's structures."]}}